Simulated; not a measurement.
{"step": "Ru(PhEt)(chd)* → Ru(cyclo[CH2CHCHCHCHCH])(PhEt)* + H*", "covered_by": "H*, 20 in the cell, or 11.8 a nm²", "abbreviations": {"PhEt": "ethylbenzene, C8H10", "chd": "1,3-cyclohexadiene, C6H8"}, "face": "Ru(10-15)", "about": "Part of a network of reactions for the thermal atomic layer deposition of Ru on itself. The slab was cut from the crystal at rev-vdW-DF2's lattice (a = 2.711, c = 4.276 Å), and is 7.2 Å thick, with its lowest 50% of atoms held. It has narrow (0001) terraces, between steps of both close-packed sorts. In rev-vdW-DF2's tests of this slab with Cl, CO and an adatom, a finer k-mesh than the energies' moved an energy of adsorption by up to 0.01 eV (0.6%), a wider cell (where the site was the same) by 0.01 eV (0.6%), and more held layers by 0.13 eV (7.0%), where the percentages are of those energies' mean size.", "method": "Plane-wave PAW DFT in our DFT code. rev-vdW-DF2 made the structures and vibrations, from starts that learned potentials proposed, and r²SCAN+rVV10, optB88-vdW and RPBE are single points on those structures. optB88-vdW is close kin to rev-vdW-DF2, so their agreement shows little. RPBE has no dispersion, so it binds large fragments too weakly, to the slab and to each other. A star marks what is adsorbed. Energies are electronic, with no zero-point energy unless they say so. PET-MAD ran with D3 dispersion. The slab is Ru100, with its lowest 50 atoms held, in a cell of 1.69 nm² by 25 Å, with a dipole correction. Its k-mesh is 2×2 shifted for structures and 2×2 shifted for energies, which are extrapolated from a Gaussian smearing of 0.2 eV. Each energy had a search for lower electronic states. rev-vdW-DF2's also tested for a magnet, and the other methods have spin only where it found one. In a bond or a structure the slab's atoms are marked (s) and the layer's (l), and z is from the slab's highest atom under the layer alone. Atoms count as bonded within 1.22 times the sum of their covalent radii plus 0.1 Å, and hollows of different stacking aren't told apart. Wavenumbers are with the slab held still, so by the reduced mass the stretch of a bond to one of its atoms is too low, by up to about half where that atom is much the lighter. The layer is held still too, so the stretch of a heavy atom's bond to one of its light atoms can be several times too low. The layer's copies are spectators, and whatever the equation names is added to them. Every structure has that same count, which stay whole on the slab but are arranged anew, and its energy is taken against the layer alone, as its own search arranged it, which needn't be the lowest way. What is added can squeeze the spectators into the rest of a small cell, which can cost more than on a wide face at this coverage. Only a metal atom that is added, bare or in a complex, may bond to spectators, and not if one of its ligands is their like. Any other bond to one counts as another species, and so as another step. Whether such a layer would form, or last at a process's temperature, isn't tested here. Each reactant and product is at its lowest found, in a cell of its own with the whole layer. But Ru(PhEt)(chd)* was sought by landing the free molecule, so a lower form may lie behind a barrier. A path may pass through such a form, and the values still count from the given one.", "the_layer_alone_in_rev-vdW-DF2": {"copies_by_their_bonds": {"H to 3 Ru": 10, "H to 2 Ru": 10}}, "search": "The learned potential PET-MAD began 18 scans and 40 guesses with the bonds half made, tried tops in 112 further arrangements of the spectators, and refined the lowest. A further search put DFT's top on the clean face among the spectators. DFT tried only the lowest few paths, and a lower one may exist. Moves between sites, of the spectators too, are taken to be faster than the step.", "known_errors": ["Against 15 barriers of small molecules on Ru, Rh, Ir and NiAl, derived from measurements (three are those of functionals that match molecular beams, one of them RPBE), the mean absolute error was 0.41 eV (46% of the mean size) in rev-vdW-DF2, 0.50 (55%) in r²SCAN+rVV10, 0.35 (39%) in optB88-vdW and 0.16 (18%) in RPBE. On average rev-vdW-DF2 put the 7 from the gas 0.56 eV (77%) too low, the 5 splittings on the surface 0.29 eV (31%) too low and the 3 recombinations 0.28 eV (22%) too high. In rev-vdW-DF2, 29 differences between them of over 0.2 eV (0.87 on average) were 58% off, and 86% had the right sign. So rev-vdW-DF2 missed our pass mark (0.2 eV and 25%, with differences under 50% off and 85% right in sign). RPBE met it. Trends between faces are barely tested. No measured case had a halogen, a precursor or a large ligand, or was on Mo or a silicide.", "In all 26 whole reactions that were checked against tabulated enthalpies (of metal halides, carbonyls and RuO₄), all four methods put the way from the gaseous precursor to the film too far uphill, by a mean 1.6 to 1.9 eV a molecule (47% to 57% of the mean size). Their spread doesn't show this error, and how it's shared among the steps is unknown.", "That check is of clean faces. Among spectators only two values were checked, water's binding among O on Ru and CO's barrier to burning among O on Rh (with 0.44 of a layer, against the measured 0.5), and the mean absolute error was 0.18 eV (20% of the mean size) in rev-vdW-DF2, 0.33 (37%) in r²SCAN+rVV10, 0.18 (21%) in optB88-vdW and 0.27 (30%) in RPBE. These are too few for a pass.", "A lower arrangement may exist. A fragment that is no step's reactant has seldom had such a start.", "Of 161 random states and tops on covered faces, a search twice as long from another seed found one lower by over 0.1 eV for 29 (18%), by 1.12 eV at most, and only a higher one for 25. It found one for 1 of the 2 that had none.", "In 14 random cases with no spin in the narrower cells, VASP's r²SCAN+rVV10 gave the saddles' heights over their two ends within 0.008 eV of this program's on average (1.0% of their mean size), and 0.04 eV at worst."], "outcome": "The top is a saddle that was converged on DFT's forces, with a negative curvature along its mode. DFT relaxations from its two sides gave the structures before and after it. Those could stop at 0.05 eV/Å, so either may be a shelf and no true minimum.", "top_above_the_reactants_eV": {"covered": {"rev-vdW-DF2": 0.36, "r²SCAN+rVV10": 0.41, "optB88-vdW": 0.47, "RPBE": 0.55, "range": "0.19 eV, 42% of their mean size (0.11 eV without RPBE)"}}, "top_above_the_free_molecule_eV": {"covered": {"rev-vdW-DF2": -3.46, "r²SCAN+rVV10": -4.07, "optB88-vdW": -3.03, "RPBE": 0.23, "range": "4.30 eV, 159% of their mean size (1.04 eV without RPBE)", "signs": "differ, but only by RPBE's"}, "clean": {"rev-vdW-DF2": -5.25, "r²SCAN+rVV10": -5.9, "optB88-vdW": -5.06, "RPBE": -1.99}}, "rates": {"about": "By transition-state theory, at kT/h over the highest in free energy of the top and the two sides, with no tunnelling, diffusion or count of equivalent paths. Where two fragments meet, a constant is per site, and is to be multiplied by both coverages. The adsorbate's atoms vibrate harmonically on a rigid slab, with imaginary modes and those under 50 cm⁻¹ raised to that, which understates the entropy of what is loosely bound. They leave out the layer's own vibrations and the entropy of its arrangements. The products apart have no energy here, so no rise to them is counted.", "°C": [200, 300, 400], "forward": {"rev-vdW-DF2_zero_point_change_to_the_top_eV": -0.1, "rev-vdW-DF2_prefactor_over_the_top_at_300_°C_per_s": "2.5e+12", "log10_rate_constant_per_s": {"rev-vdW-DF2": [9.6, 10.1, 10.5], "r²SCAN+rVV10": [9.1, 9.7, 10.2], "optB88-vdW": [8.4, 9.1, 9.7], "RPBE": [7.6, 8.4, 9.1], "range": [2.0, 1.7, 1.4], "range_without_RPBE": [1.2, 1.0, 0.8]}}, "from_the_gas": {"about": "Of an ideal gas that is trapped at every collision, and then either leaves or takes this step, on 15 sites a nm². It assumes a free way to where the path begins, which may be a ready hole in the layer, so the real chance may be orders of magnitude lower.", "collisions_per_site_and_s_at_10_Pa": [4800.0, 4300.0, 4000.0], "log10_chance_per_collision_if_the_way_in_is_free": {"rev-vdW-DF2": [0.0, 0.0, 0.0], "r²SCAN+rVV10": [0.0, 0.0, 0.0], "optB88-vdW": [0.0, 0.0, 0.0], "RPBE": [-8.1, -7.9, -7.7], "range": [8.1, 7.9, 7.7], "range_without_RPBE": [0.0, 0.0, 0.0]}}}, "in_rev-vdW-DF2": {"apart": {"Ru(PhEt)(chd)*": "Ru to 5 Ru; C to 1 Ru (×8); C to 2 Ru", "H*": "H to 2 Ru"}, "along_the_path": {"before": {"eV_against_the_top_on_the_structures_mesh": -0.09, "parting_C26–H28_Å": 1.21, "bonded": "Ru to 5 Ru; C to 1 Ru (×7); C to 2 Ru; Ru to a spectator's H"}, "top": {"eV_against_the_top_on_the_structures_mesh": 0.0, "parting_C26–H28_Å": 1.49, "bonded": "Ru to 5 Ru; C to 1 Ru (×7); C to 2 Ru; Ru to a spectator's H"}, "after": {"eV_against_the_top_on_the_structures_mesh": -0.34, "parting_C26–H28_Å": 2.25, "bonded": "Ru to 5 Ru; C to 1 Ru (×7); H to 1 Ru; C to 2 Ru; Ru to a spectator's H"}}, "at_the_top": {"bonds_to_the_slab_Å": {"Ru1–Ru(s)": [2.59, 2.63, 2.67, 2.72, 2.84], "C9–Ru(s)": [2.18], "C10–Ru(s)": [2.29], "C12–Ru(s)": [2.21], "C14–Ru(s)": [2.22], "C18–Ru(s)": [2.3], "C20–Ru(s)": [2.15], "C22–Ru(s)": [2.5], "C32–Ru(s)": [2.27, 2.34]}, "own_bonds_Å": {"C2–C6": 1.53, "C6–C9": 1.51, "C9–C10": 1.43, "C10–C12": 1.44, "C12–C14": 1.43, "Ru1–C16": 2.29, "C14–C16": 1.47, "C9–C18": 1.44, "C16–C18": 1.5, "C20–C22": 1.42, "Ru1–C24": 2.13, "C22–C24": 1.45, "Ru1–C26": 2.25, "C24–C26": 1.46, "Ru1–H28": 1.71, "C26–C29": 1.52, "C20–C32": 1.45, "C29–C32": 1.52}, "bader_charge_e": -0.31, "bader_charges_e": {"Ru1": 0.35, "C2": 0.02, "C6": 0.04, "C9": -0.09, "C10": -0.1, "C12": -0.09, "C14": -0.1, "C16": -0.1, "C18": -0.11, "C20": -0.11, "C22": -0.09, "C24": -0.1, "C26": -0.07, "C29": 0.06, "C32": -0.2}, "work_function_eV": {"the_layer_alone": 5.53, "with_it": 4.04}, "wavenumbers_cm-1": "785i 66 89 103 119 132 141 149 163 173 189 196 230 249 256 267 271 309 323 328 397 404 449 488 507 516 523 532 551 591 612 681 714 747 762 770 794 821 827 847 859 862 884 897 898 917 938 951 963 966 992 1008 1044 1051 1054 1069 1084 1101 1128 1141 1152 1181 1225 1243 1256 1266 1284 1293 1325 1347 1363 1365 1374 1385 1405 1413 1417 1430 1443 1446 1453 1792 2718 2814 2870 2890 2895 2935 2950 2998 3008 3013 3016 3040 3055 3057 3073 3076 3092", "to_the_nearest_spectators_Å": ["Ru1–H(l) 1.78", "H28–H(l) 1.96", "H8–H(l) 2.29"]}}, "doubts": ["The barrier to getting through the layer from the gas has no estimate here, and may be what limits this step.", "Some of these results are doubtful; see the notes after them."], "notes_on_the_results": {"doubts": ["Ru(PhEt)(chd)* has a ring that lies on the surface, and holds its Ru by only one carbon, so it's well on the way to splitting.", "Ru(PhEt)(chd)* on the clean face is 0.23 eV higher in rev-vdW-DF2 in the lowest pose found with no bond past the usual limit.", "Ru(PhEt)(chd)* on the clean face has a ring that lies on the slab, and holds its Ru by only one carbon, so it's well on the way to splitting.", "In rev-vdW-DF2 1 of 3 starts of Ru(PhEt)(chd)* on the clean face didn't stay as they were. The lowest of those became Ru(PhEt)* + chd*, 0.43 eV above the given state, which may be short-lived."]}, "run_times": ["a search for a fragment's layers with the learned potential PET-MAD (140 atoms): 1,670 s on 16 vCPUs (AMD EPYC).", "anneals by molecular dynamics, and relaxations with a learned potential, and not DFT (120 atoms): 63 s on one shared H100.", "relaxations with a learned potential, and not DFT (120 atoms): 1 s on one shared H100.", "rev-vdW-DF2 relaxation of a slab in our DFT code, 4 runs (120 atoms): 158 to 213 s each on 16 vCPUs (AMD EPYC).", "rev-vdW-DF2 single point on a slab in our DFT code, with a search for lower electronic states, 4 runs (120 to 153 atoms): 68 to 840 s each on 16 vCPUs (AMD EPYC).", "a search for a fragment's poses with the learned potential PET-MAD (133 atoms): 1,886 s on 16 vCPUs (AMD EPYC).", "a search for a step's saddles with the learned potential PET-MAD, 3 runs (133 to 153 atoms): 838 to 2,112 s each on 16 vCPUs (AMD EPYC, Intel Xeon).", "a search for a fragment's poses among spectators with the learned potential PET-MAD (153 atoms): 1,744 s on 16 vCPUs (AMD EPYC).", "rev-vdW-DF2 search for a saddle and its ends in our DFT code, with the learned potential PET-MAD choosing the steps, 2 runs (153 atoms): 1,501 to 1,754 s each on 16 vCPUs (AMD EPYC, Intel Xeon).", "r²SCAN+rVV10 single point on a slab in our DFT code, with a search for lower electronic states, 2 runs (120 to 153 atoms): 340 to 395 s each on 16 vCPUs (AMD EPYC).", "optB88-vdW single point on a slab in our DFT code, with a search for lower electronic states, 2 runs (120 to 153 atoms): 85 s each on 16 vCPUs (AMD EPYC).", "RPBE single point on a slab in our DFT code, with a search for lower electronic states, 2 runs (120 to 153 atoms): 63 to 69 s each on 16 vCPUs (AMD EPYC, Intel Xeon).", "rev-vdW-DF2 force constants of an adsorbate by finite differences in our DFT code, 6 runs (153 atoms): 1,024 to 4,250 s each on 16 vCPUs (AMD EPYC, Intel Xeon)."]}